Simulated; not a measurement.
{"formula": "Ba2IrPd3Sn4", "space_group": "P-4m2", "property": "Mössbauer parameters", "of": {"nucleus": "119Sn"}, "method": {"name": "r²SCAN", "program": "dft", "known_error": "In our tests its isomer shifts missed 27 measured ones by 0.12 mm/s on average, and its splittings were typically a quarter off, and too large for tin(II)."}, "notes": ["The parameters are for atoms at rest. Velocities are for the γ ray of 23.87 keV. The splitting has the sign of eQVzz, for the excited level's tabulated quadrupole moment Q of −132 mb (Stone, IAEA, INDC(NDS)-0833, 2021). A site's number counts its element's sites in the structure's order.", "The isomer shift is against CaSnO₃ or SnO₂, from the density at the nucleus by a straight line that is fitted to the measured shifts of 27 sites. How well it ranks similar crystals hasn't been tested.", "Spin–orbit coupling is left out, which can move the gradients at and beside Ir and Sn. In our tests it moved some heavy elements' by next to nothing, and Bi's in Bi₂Se₃ by over half."], "structure": {"cell": {"a": 4.677, "c": 11.06}, "sites": [["Ba", "2g", 0, 0.5, 0.2463], ["Ir", "1a", 0, 0, 0], ["Pd", "1b", 0.5, 0.5, 0], ["Pd", "2g", 0, 0.5, 0.6306], ["Sn", "1c", 0.5, 0.5, 0.5], ["Sn", "1d", 0, 0, 0.5], ["Sn", "2g", 0, 0.5, 0.8823]], "relaxed_in": "r²SCAN", "starting_structure": "a calculated one from the Alexandria database"}, "values": {"sites": {"Sn1": {"isomer_shift_mm_per_s": 1.98, "quadrupole_splitting_mm_per_s": 1.29, "Vzz_1e21_V_per_m2": -15.5, "asymmetry": 0, "Vzz_axis": "along c"}, "Sn2": {"isomer_shift_mm_per_s": 1.99, "quadrupole_splitting_mm_per_s": 1.28, "Vzz_1e21_V_per_m2": -15.4, "asymmetry": 0, "Vzz_axis": "along c"}, "Sn3": {"isomer_shift_mm_per_s": 1.81, "quadrupole_splitting_mm_per_s": -0.56, "Vzz_1e21_V_per_m2": 6.72, "asymmetry": 0.02, "Vzz_axis": "at right angles to c"}}, "mean_isomer_shift_mm_per_s": 1.9}, "ground_state": {"method": "r²SCAN", "program": "dft", "energy_above_hull_meV_per_atom": 19, "magnetic_order": "none"}, "notes_on_the_results": {"notes": ["By Löwdin's projections, Sn1's valence shell holds 1.41 s and 2.66 p electrons, of which the p orbital along the axis of Vzz holds 1.02 electrons, and the two across it 0.82 each on average; Sn2's valence shell holds 1.41 s and 2.66 p electrons, of which the p orbital along the axis of Vzz holds 1.02 electrons, and the two across it 0.82 each on average; Sn3's valence shell holds 1.38 s and 2.73 p electrons, of which the p orbital along the axis of Vzz holds 0.88 electrons, and the two across it 0.92 each on average. These counts move charge from anions to cations, so they compare only between sites with like neighbours, and to about 0.03 electron. In our tests such counts followed large changes of a gradient, but not always those of about 10%. In a few test crystals an s electron was worth about +3.6 mm/s of shift, and a p electron −0.4."]}, "run_times": {"this_property": ["r²SCAN single point with electric field gradients, 2 runs (10 atoms): 23 s (768 k-points) and 31 s (1,620 k-points) on 16 vCPUs.", "r²SCAN single point (10 atoms, 384 k-points): 42 s on 4 vCPUs (AMD EPYC).", "Together these used 17 vCPU-minutes."]}}